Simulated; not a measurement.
{"material": "SrSi on N-terminated diamond(001)", "family": "contacts to diamond", "design": {"semiconductor": "diamond", "face": "(001)", "contact": "SrSi", "termination": "N"}, "name": "SrSi on N-terminated diamond(001)", "semiconductor": "diamond", "semiconductor_face": "(001)", "contact": "SrSi", "contact_structure": "relaxed from COD 1538529", "contact_space_group": "Cmcm", "spin": "none, so any magnetic order is left out", "terminating_element": "N", "segregated_element": null, "method": "Periodic cells of alternating semiconductor and contact, each with two interfaces and its own orientation of the contact, which takes the strain. The learned potential PET-MAD chose each cell's endings and arrangement. Our DFT code then relaxed all but the semiconductor's middle in r²SCAN (PAW, 480 eV). A barrier joins r²SCAN's Fermi level to the bulk's HSE06 band edges through the electrostatic potential in that middle, with spin–orbit coupling in the valence edge. It and the interface energy are means of the cell's two interfaces. The interface energy is against the bulk semiconductor and the strained contact, whose strain energy is the learned potential's, at the chemical potentials given, which are in the middle of any range that is left free, and against the pure element for any added atoms. That with no reservoir has each cell at the potentials that favour it least, of those that the two crystals allow. A relaxation has settled once its forces are under 0.12 eV/Å and the next step promises under 0.03 eV, or once they are under 0.35 eV/Å and two steps have gained under 0.03 eV.", "check_against_measurements": {"summary": "This method failed its comparison with measurements on such contacts. Against published hole barriers of 38 contacts on bare or terminated diamond, it was 0.62 eV off (root mean square), and 0.31 eV too high on average. The difference between two contacts or terminations was 0.66 eV off, which ties with the 0.67 eV of predicting none. Compounds and interface energies are unchecked. That comparison came before terminated faces were made to keep their order, and a rerun of most of those cases was no better. The calculated gap is 5.30 eV, against a measured 5.47 (as quoted by Baumann and Nemanich, Journal of Applied Physics 83, 2072, 1998). So these values are this method's, and aren't known to be a real contact's.", "properties": {}}, "notes": ["with one cell, the barrier is that of the arrangement found, and another search could give a different one", "every interface is clean and at 0 K; the search lets the outer 3 to 4 Å of each crystal mix, which for a reactive metal can take up most or all of the contact, as that may be only 11 Å thick", "the search is short and can miss the lowest arrangement, and the barriers have no image lowering or band bending", "the k-mesh is shifted to leave out the zone's centre, so states at a band's very edge aren't sampled; a negative barrier means that the Fermi level lies in the band, and its size is rough", "VASP supplied the band edges' small steps from the k-mesh to the true extrema, and the spin–orbit shift", "each face has one terminating atom for each of its outer atoms, and the search favoured arrangements that keep that layer on it under the contact"], "electron_barrier_eV": 3.38, "hole_barrier_eV": 1.92, "hse06_band_gap_eV": 5.3, "interface_energy_J_per_m2": 2.21, "interface_energy_with_no_reservoir_J_per_m2": 2.21, "values_are": "means over the cells", "cells_without_a_result": 0, "barrier_standard_error_eV": 0.17, "barrier_standard_error_is": "from the 0.17 eV by which such a contact's cells usually scatter", "chemical_potentials_against_the_elements_eV": {"C": 0.0, "Sr": -0.55, "Si": -0.55}, "cells": [{"contact_face": "(010)", "contact_strains_percent": [4.4, -6.9], "area_angstrom2": 38.0, "formula": "C108N12Si12Sr12", "electron_barrier_eV": 3.38, "hole_barrier_eV": 1.92, "interface_energy_J_per_m2": 2.21, "k_mesh": [6, 4, 1], "largest_force_eV_per_angstrom": 0.234, "relaxation_settled": true, "thickest_mixed_layer_angstrom": 0.0, "contact_atoms": 24, "contact_atoms_over_3.6_angstrom_from_the_semiconductors": 16, "structure_from_the_learned_potential": {"lattice_angstrom": [[5.035, 0.0, 0.0], [0.0, 7.553, 0.0], [-1.258, -1.926, 35.113]], "species": ["Sr", "Sr", "Si", "Si", "N", "N", "N", "N", "N", "N", "C", "C", "C", "C", "C", "C", "C", "C", "C", "C", "C", "C", "C", "C", "C", "C", "C", "C", "C", "C", "C", "C", "C", "C", "C", "C", "C", "C", "C", "C", "C", "C", "C", "C", "C", "C", "C", "C", "C", "C", "C", "C", "C", "C", "C", "C", "C", "C", "C", "C", "C", "C", "C", "C", "C", "C", "C", "C", "C", "C", "C", "C", "C", "C", "C", "C", "C", "C", "C", "C", "C", "C", "C", "C", "C", "C", "C", "C", "C", "C", "C", "C", "C", "C", "C", "C", "C", "C", "C", "C", "C", "C", "C", "C", "C", "C", "C", "C", "C", "C", "C", "C", "C", "C", "C", "C", "C", "C", "N", "N", "N", "N", "N", "N", "Si", "Si", "Sr", "Sr", "Sr", "Sr", "Si", "Si", "Si", "Si", "Sr", "Sr", "Sr", "Sr", "Si", "Si", "Si", "Si", "Sr", "Sr"], "cartesian_positions_angstrom": [[5.031, 0.005, -10.892], [5.031, 3.782, -10.893], [2.515, 6.266, -10.096], [2.514, 1.296, -10.1], [3.801, 6.276, -8.864], [3.796, 1.274, -8.865], [1.236, 1.275, -8.867], [1.231, 6.279, -8.866], [3.78, 3.776, -8.818], [1.25, 3.775, -8.82], [1.256, -0.001, -8.014], [3.774, 2.55, -8.013], [3.774, -0.001, -8.016], [1.254, 2.55, -8.011], [1.252, 5.002, -8.015], [3.78, 5.002, -8.012], [2.515, 0.0, -7.122], [5.032, 0.003, -7.129], [2.515, 5.035, -7.108], [2.515, 2.52, -7.104], [-0.005, 2.519, -7.104], [5.034, 5.035, -7.106], [2.516, 1.26, -6.229], [2.515, 6.293, -6.231], [-0.002, 1.26, -6.232], [5.034, 6.294, -6.236], [2.514, 3.777, -6.22], [5.036, 3.779, -6.222], [3.776, 1.258, -5.339], [1.256, 6.298, -5.338], [1.256, 1.256, -5.337], [3.774, 6.299, -5.34], [3.775, 3.775, -5.334], [1.256, 3.778, -5.331], [3.778, 5.037, -4.447], [3.781, 2.516, -4.445], [1.258, 5.037, -4.448], [1.255, 2.518, -4.448], [3.778, 0.002, -4.446], [1.258, 7.553, -4.446], [2.518, 0.0, -3.561], [2.518, 2.518, -3.561], [2.518, 5.036, -3.561], [0.0, 0.0, -3.561], [0.0, 2.518, -3.561], [0.0, 5.036, -3.561], [2.518, 1.259, -2.67], [2.518, 3.777, -2.67], [2.518, 6.294, -2.67], [0.0, 1.259, -2.67], [0.0, 3.777, -2.67], [5.036, 6.294, -2.67], [3.777, 6.294, -1.78], [3.777, 1.259, -1.78], [3.777, 3.777, -1.78], [1.259, 6.294, -1.78], [1.259, 1.259, -1.78], [1.259, 3.777, -1.78], [3.777, 7.553, -0.89], [3.777, 2.518, -0.89], [3.777, 5.036, -0.89], [1.259, 7.553, -0.89], [1.259, 2.518, -0.89], [1.259, 5.036, -0.89], [0.0, 5.036, 0.0], [0.0, 0.0, 0.0], [0.0, 2.518, 0.0], [2.518, 5.036, 0.0], [2.518, 0.0, 0.0], [2.518, 2.518, 0.0], [0.0, 6.294, 0.89], [0.0, 1.259, 0.89], [0.0, 3.777, 0.89], [2.518, 6.294, 0.89], [2.518, 1.259, 0.89], [2.518, 3.777, 0.89], [1.259, 3.777, 1.78], [1.259, 6.294, 1.78], [1.259, 1.259, 1.78], [3.777, 3.777, 1.78], [3.777, 6.294, 1.78], [3.777, 1.259, 1.78], [1.259, 5.036, 2.67], [1.259, 7.553, 2.67], [1.259, 2.518, 2.67], [3.777, 5.036, 2.67], [3.777, 7.553, 2.67], [3.777, 2.518, 2.67], [2.518, 2.518, 3.561], [2.518, 5.036, 3.561], [2.518, 0.0, 3.561], [5.036, 2.518, 3.561], [5.036, 5.036, 3.561], [5.036, 0.0, 3.561], [5.029, 3.775, 4.445], [2.516, 3.777, 4.446], [0.003, 6.298, 4.45], [2.517, 6.295, 4.453], [-0.001, 1.257, 4.449], [2.52, 1.258, 4.452], [3.772, 3.778, 5.335], [1.255, 3.776, 5.329], [3.779, 6.29, 5.343], [3.778, 1.263, 5.34], [1.258, 1.26, 5.343], [1.259, 6.292, 5.345], [3.777, 5.033, 6.221], [1.257, 2.521, 6.215], [1.26, 5.034, 6.219], [3.774, 2.519, 6.22], [3.776, 7.557, 6.23], [1.262, 7.552, 6.237], [0.003, 5.004, 7.125], [0.004, 2.551, 7.124], [2.518, 5.002, 7.126], [2.51, 2.553, 7.123], [2.518, 7.555, 7.127], [5.039, 7.556, 7.122], [2.518, 3.777, 7.932], [0.008, 3.778, 7.93], [0.022, 1.277, 7.979], [2.494, 1.278, 7.978], [0.019, 6.279, 7.976], [2.496, 6.277, 7.976], [3.775, 1.289, 9.212], [3.776, 6.262, 9.214], [1.26, 3.766, 10.013], [1.256, 7.547, 10.01], [3.778, 1.89, 12.699], [3.778, 5.653, 12.7], [1.259, 3.774, 13.511], [1.259, -0.002, 13.502], [1.26, 1.885, 15.005], [1.259, 5.666, 15.006], [3.775, 3.773, 15.877], [3.775, -0.006, 15.873], [1.258, 1.872, 18.363], [1.259, 5.651, 18.37], [3.775, 3.766, 19.23], [3.775, -0.015, 19.232], [3.775, 1.875, 20.726], [3.774, 5.653, 20.735], [1.255, 3.756, 21.543], [1.255, -0.006, 21.547]]}, "structure_relaxed_in_r2scan": {"lattice_angstrom": [[5.035, 0.0, 0.0], [0.0, 7.553, 0.0], [-1.262, -1.881, 34.948]], "species": ["Sr", "Sr", "Si", "Si", "N", "N", "N", "N", "N", "N", "C", "C", "C", "C", "C", "C", "C", "C", "C", "C", "C", "C", "C", "C", "C", "C", "C", "C", "C", "C", "C", "C", "C", "C", "C", "C", "C", "C", "C", "C", "C", "C", "C", "C", "C", "C", "C", "C", "C", "C", "C", "C", "C", "C", "C", "C", "C", "C", "C", "C", "C", "C", "C", "C", "C", "C", "C", "C", "C", "C", "C", "C", "C", "C", "C", "C", "C", "C", "C", "C", "C", "C", "C", "C", "C", "C", "C", "C", "C", "C", "C", "C", "C", "C", "C", "C", "C", "C", "C", "C", "C", "C", "C", "C", "C", "C", "C", "C", "C", "C", "C", "C", "C", "C", "C", "C", "C", "C", "N", "N", "N", "N", "N", "N", "Si", "Si", "Sr", "Sr", "Sr", "Sr", "Si", "Si", "Si", "Si", "Sr", "Sr", "Sr", "Sr", "Si", "Si", "Si", "Si", "Sr", "Sr"], "cartesian_positions_angstrom": [[5.036, 0.002, -10.906], [5.036, 3.777, -10.896], [2.519, 6.251, -10.123], [2.519, 1.3, -10.122], [3.786, 6.289, -8.872], [3.786, 1.265, -8.871], [1.251, 1.266, -8.872], [1.251, 6.289, -8.873], [3.778, 3.775, -8.819], [1.26, 3.774, -8.819], [1.26, 0.001, -8.021], [3.78, 2.546, -8.026], [3.776, -0.0, -8.021], [1.256, 2.544, -8.024], [1.257, 5.007, -8.029], [3.78, 5.007, -8.028], [2.518, -0.003, -7.121], [5.036, -0.002, -7.136], [2.518, 5.035, -7.116], [2.519, 2.517, -7.115], [-0.0, 2.515, -7.12], [5.037, 5.038, -7.121], [2.516, 1.258, -6.234], [2.518, 6.292, -6.231], [0.002, 1.256, -6.238], [5.035, 6.295, -6.235], [2.519, 3.776, -6.232], [5.035, 3.777, -6.234], [3.777, 1.257, -5.346], [1.259, 6.295, -5.343], [1.259, 1.257, -5.343], [3.777, 6.297, -5.342], [3.777, 3.775, -5.34], [1.259, 3.776, -5.34], [3.777, 5.035, -4.454], [3.779, 2.515, -4.453], [1.259, 5.036, -4.453], [1.257, 2.515, -4.452], [3.778, 0.001, -4.452], [1.257, 7.553, -4.453], [2.518, 0.0, -3.561], [2.518, 2.518, -3.561], [2.518, 5.036, -3.561], [0.0, 0.0, -3.561], [0.0, 2.518, -3.561], [0.0, 5.036, -3.561], [2.518, 1.259, -2.67], [2.518, 3.777, -2.67], [2.518, 6.294, -2.67], [0.0, 1.259, -2.67], [0.0, 3.777, -2.67], [5.036, 6.294, -2.67], [3.777, 6.294, -1.78], [3.777, 1.259, -1.78], [3.777, 3.777, -1.78], [1.259, 6.294, -1.78], [1.259, 1.259, -1.78], [1.259, 3.777, -1.78], [3.777, 7.553, -0.89], [3.777, 2.518, -0.89], [3.777, 5.036, -0.89], [1.259, 7.553, -0.89], [1.259, 2.518, -0.89], [1.259, 5.036, -0.89], [0.0, 5.036, 0.0], [0.0, 0.0, 0.0], [0.0, 2.518, 0.0], [2.518, 5.036, 0.0], [2.518, 0.0, 0.0], [2.518, 2.518, 0.0], [0.0, 6.294, 0.89], [0.0, 1.259, 0.89], [0.0, 3.777, 0.89], [2.518, 6.294, 0.89], [2.518, 1.259, 0.89], [2.518, 3.777, 0.89], [1.259, 3.777, 1.78], [1.259, 6.294, 1.78], [1.259, 1.259, 1.78], [3.777, 3.777, 1.78], [3.777, 6.294, 1.78], [3.777, 1.259, 1.78], [1.259, 5.036, 2.67], [1.259, 7.553, 2.67], [1.259, 2.518, 2.67], [3.777, 5.036, 2.67], [3.777, 7.553, 2.67], [3.777, 2.518, 2.67], [2.518, 2.518, 3.561], [2.518, 5.036, 3.561], [2.518, 0.0, 3.561], [5.036, 2.518, 3.561], [5.036, 5.036, 3.561], [5.036, 0.0, 3.561], [5.038, 3.776, 4.452], [2.516, 3.776, 4.451], [0.0, 6.296, 4.454], [2.517, 6.297, 4.454], [0.0, 1.257, 4.456], [2.517, 1.257, 4.456], [3.777, 3.779, 5.342], [1.26, 3.779, 5.347], [3.776, 6.292, 5.342], [3.776, 1.258, 5.346], [1.259, 1.258, 5.351], [1.259, 6.292, 5.348], [3.776, 5.037, 6.226], [1.26, 2.517, 6.227], [1.259, 5.037, 6.231], [3.776, 2.518, 6.223], [3.776, 7.55, 6.228], [1.26, 7.55, 6.244], [0.003, 5.008, 7.135], [0.004, 2.543, 7.132], [2.514, 5.007, 7.136], [2.514, 2.543, 7.133], [2.519, 7.556, 7.128], [5.033, 7.556, 7.126], [2.514, 3.774, 7.925], [0.001, 3.774, 7.926], [0.011, 1.264, 7.982], [2.51, 1.265, 7.982], [0.011, 6.291, 7.978], [2.51, 6.291, 7.978], [3.778, 1.3, 9.232], [3.778, 6.254, 9.228], [1.259, 3.776, 10.006], [1.26, 7.552, 10.022], [3.776, 1.866, 12.546], [3.777, 5.676, 12.547], [1.258, 3.771, 13.395], [1.258, -0.006, 13.413], [1.26, 1.887, 14.902], [1.26, 5.654, 14.904], [3.777, 3.769, 15.79], [3.777, -0.004, 15.798], [1.259, 1.882, 18.283], [1.259, 5.655, 18.275], [3.777, 3.764, 19.168], [3.777, -0.004, 19.166], [3.777, 1.88, 20.674], [3.777, 5.657, 20.657], [1.259, 3.786, 21.518], [1.259, -0.027, 21.514]]}}], "run_times": ["structure search with the learned potential PET-MAD (144 atoms): 917 s on 16 vCPUs (Intel Xeon).", "r²SCAN relaxation in our DFT code (144 atoms): 161 s on 16 vCPUs (Intel Xeon).", "r²SCAN single point in our DFT code (144 atoms): 277 s on 16 vCPUs (Intel Xeon)."]}